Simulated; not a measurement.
{"formula": "LiSrAl3N4", "space_group": "P-1", "property": "effective masses", "method": {"name": "r²SCAN without spin–orbit coupling or phonons, as the bare bands' conductivity masses, averaged over each edge's carriers at 300 K", "program": "The DFT code and BoltzTraP2 26.3.1", "known_error": "In our tests against HSE06 with spin–orbit coupling, r²SCAN's mean masses were 8% off for the electrons of 12 semiconductors and 13% off for the holes of nine, which were mostly too light."}, "notes": ["A carrier's mass is the harmonic mean over directions.", "The distance to the next band is the least at one k-point, among the states within 0.1 eV of the edge.", "Coordinates of k are in the reciprocal axes of the conventional cell.", "The remaining notes are on the crystal's structure and ground state.", "The gap in r²SCAN is typically 20 to 30% too narrow, by our tests."], "structure": {"cell": {"a": 5.838, "b": 7.473, "c": 9.917, "alpha": 83.63, "beta": 76.83, "gamma": 79.59}, "sites": [["Li", "2i", 0.0313, 0.1738, 0.3881], ["Li", "2i", 0.2897, 0.3203, 0.8552], ["Sr", "2i", 0.4762, 0.1159, 0.1283], ["Sr", "2i", 0.4957, 0.366, 0.3727], ["Al", "2i", 0.031, 0.939, 0.1244], ["Al", "2i", 0.0524, 0.4543, 0.6232], ["Al", "2i", 0.0635, 0.7035, 0.8669], ["Al", "2i", 0.3216, 0.057, 0.6003], ["Al", "2i", 0.325, 0.5597, 0.1019], ["Al", "2i", 0.3318, 0.7915, 0.3525], ["N", "2i", 0.1144, 0.4171, 0.2202], ["N", "2i", 0.1263, 0.145, 0.9957], ["N", "2i", 0.1507, 0.6324, 0.4716], ["N", "2i", 0.1589, 0.9093, 0.7387], ["N", "2i", 0.3018, 0.7908, 0.1674], ["N", "2i", 0.331, 0.2952, 0.6438], ["N", "2i", 0.3373, 0.0228, 0.4117], ["N", "2i", 0.3488, 0.5686, 0.9075]], "relaxed_in": "r²SCAN", "starting_structure": "a calculated one from the Materials Project"}, "values": {"electron_mass_mₑ": 0.6, "electron_masses_by_direction_mₑ": {"at 26° from the normal to the bc plane": 0.45, "at 8° from [011]": 0.7, "at 14° from [1−11]": 0.74}, "electron_density_of_states_mass_mₑ": 0.59, "effective_density_of_conduction_states_at_300_K_per_cm3": 1.1e+19, "conduction_bottom_at": "zone-boundary point k = (0.5, 0.5, 0.5)", "distance_to_the_next_conduction_band_eV": 0.05, "hole_mass_mₑ": 1.3, "hole_masses_by_direction_mₑ": {"at 20° from [01−1]": 1.2, "at 32° from the normal to the bc plane": 1.3, "at 12° from [111]": 1.5}, "hole_density_of_states_mass_mₑ": 2.0, "effective_density_of_valence_states_at_300_K_per_cm3": 7.1e+19, "valence_top_at": "near k = (0.13, 0.33, 0.5)", "distance_to_the_next_valence_band_eV": 0.16}, "ground_state": {"method": "r²SCAN", "program": "dft", "energy_above_hull_meV_per_atom": 0, "magnetic_order": "none"}, "run_times": {"this_property": ["r²SCAN single point with band energies, 6 runs (36 atoms, 30 k-points): from 8 s (bands at 1 k-point) to 45 s (bands at 320 k-points) on 16 vCPUs (AMD EPYC), summing to 3.1 min.", "BoltzTraP2, band interpolation and Boltzmann transport (36 atoms, 7 bands, 574 irreducible k-points): 10 s on 4 vCPUs (AMD EPYC).", "Together these used 50 vCPU-minutes."]}}